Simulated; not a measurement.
{"formula": "SrS", "space_group": "Fm-3m", "property": "relaxed structure and ground state", "method": {"name": "PBE+D3", "program": "dft", "in_general": "The crystal is relaxed with density functional theory in a plane-wave PAW code, using PBE+D3, with spin. That is PBE, a GGA functional, with the D3(BJ) correction for dispersion forces. DFT starts from a learned potential's guess (PET-MAD or PET-OMat) where that lies near the starting structure, and from the starting structure too where the guess goes far. A few collinear magnetic orders are tried wherever a moment survives, and the relaxation keeps the starting symmetry unless such an order lowers it. All this is at 0 K, for perfectly ordered crystals, without zero-point energy, spin–orbit coupling or a Hubbard U."}, "structure": {"cell": {"a": 5.984}, "sites": [["Sr", "4a", 0, 0, 0], ["S", "4b", 0.5, 0.5, 0.5]], "relaxed_in": "PBE+D3", "starting_structure": "a measured one from the Crystallography Open Database", "before_relaxation": {"space_group": "Fm-3m", "cell": {"a": 6.019}, "sites": [["Sr", "4a", 0, 0, 0], ["S", "4b", 0.5, 0.5, 0.5]]}}, "values": {"volume_Å3_per_atom": 26.78, "density_g_per_cm3": 3.71, "formation_energy_eV_per_atom": -2.269, "band_gap_eV": 2.44, "least_direct_gap_eV": 2.91, "magnetic_order": "none"}, "measured": ["Measured at an unlisted temperature: a = 6.019 Å (Rutt et al., Chemical Communications, 2006; COD 7101265). The relaxed volume is 1.7% smaller."], "notes_on_the_results": {"notes": ["Relaxed SrS: space group Fm-3m, 2 atoms in the primitive cell, 26.78 Å³ per atom, 3.71 g/cm³", "Neighbours: Sr has 6 S at 2.99 Å [SrS₆ octahedron]. S has 6 Sr at 2.99 Å.", "Formation energy: −2.269 eV per atom, from fcc Sr (space group Fm-3m) and orthorhombic S₈ (space group Fddd).", "Magnetism: no moments survive from a start with parallel spins.", "Band gap (PBE+D3): 2.44 eV, indirect, from Γ to X. The least direct gap is 2.91 eV, at X."]}, "run_times": {"this_calculation": ["PBE+D3 single point, 2 runs (2 atoms): 1 s (9×9×9 k-mesh) and 2 s (6×6×6 k-mesh, spin-polarised) on 4 vCPUs (AMD EPYC).", "PBE+D3 relaxation (2 atoms, 6×6×6 k-mesh, 5 steps): 2 s on 4 vCPUs (Intel Xeon).", "PBE+D3 single point with band energies, 2 runs (2 atoms, 6×6×6 k-mesh): 1 s (bands at 46 k-points) and 1 s (bands at 6 k-points) on 4 vCPUs (AMD EPYC).", "s-dftd3, D3 dispersion energies at several volumes (2 atoms): 1 s on 4 vCPUs (AMD EPYC).", "Together these used 32 vCPU-seconds."]}}